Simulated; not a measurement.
{"formula": "KBaCrS4", "space_group": "P2_1/m", "property": "plasma frequency and Fermi velocity", "method": {"name": "r²SCAN+rVV10", "program": "The DFT code and BoltzTraP2 26.3.1", "known_error": "In our tests on 28 metals, its plasma frequencies missed the measured ones by 13% in the median and were mostly too high, most of all in the magnets Fe and FeSn, at 1.7 and 2.6 times the measured."}, "notes": ["BoltzTraP2 interpolated the bands from 3287 irreducible k-points. The sums over the Fermi surface are at 300 K, without spin–orbit coupling. The plasma frequency is Drude's, unscreened. All electrons are taken to have one mean free path λ, which isn't calculated. Correlations that make electrons heavier are left out.", "These are the figures of the magnetic order that is given, and can change much with that order.", "The remaining notes are on the crystal's structure and ground state.", "Without a U, r²SCAN+rVV10 can turn an insulating sulfide or selenide with moments into a metal, as r²SCAN did GaV₄S₈ in our tests, though most such metals had no gap in HSE06 either.", "r²SCAN+rVV10 can give a metal moments that are too large, or that the real one lacks, and can choose the wrong order."], "structure": {"cell": {"a": 6.587, "b": 6.569, "c": 9.041, "beta": 108.92}, "sites": [["K", "2e", 0.1743, 0.25, 0.4113], ["Ba", "2e", 0.2787, 0.25, 0.967], ["Cr", "2e", 0.6753, 0.25, 0.7756], ["S", "2e", 0.8302, 0.25, 0.0264], ["S", "2e", 0.8972, 0.25, 0.6527], ["S", "4f", 0.4721, 0.5048, 0.7209]], "relaxed_in": "r²SCAN+rVV10", "starting_structure": "a calculated one from the Alexandria database"}, "values": {"plasma_frequency_eV": 0.68, "rms_fermi_velocity_1e5_m_per_s": 1.19, "resistivity_times_mean_free_path_1e-16_ohm_m2": 138, "lowest_plasma_frequency_eV": 0.45, "highest_plasma_frequency_eV": 0.95, "resistivity_times_mean_free_path_along_best_axis_1e-16_ohm_m2": 75.1, "resistivity_times_mean_free_path_along_worst_axis_1e-16_ohm_m2": 288, "spin_polarisation_of_current_percent": 100}, "ground_state": {"method": "r²SCAN+rVV10", "program": "dft", "energy_above_hull_meV_per_atom": 95, "magnetic_order": "ferromagnetic"}, "notes_on_the_results": {"notes": ["The plasma frequency is 0.95 eV along b, 0.53 at 15° from the normal to the ab plane and 0.45 at 15° from a, with a root mean square of 0.68.", "The resistivity times λ is 75.1 × 10⁻¹⁶ Ω m² along b, 203 normal to the ab plane and 288 along a, with a harmonic mean of 138.", "The mean plasma frequency is 0.68 eV for the majority spin and 0.00 eV for the minority spin, which add in squares. In these sums the two spins have 0.33 and 0.00 states per eV and atom. With one relaxation time, the current's spin polarisation is 100%, in favour of the majority spin."]}, "run_times": {"this_property": ["r²SCAN+rVV10 single point with band energies, 14 runs (14 atoms, 320 k-points, spin-polarised): from 40 s to 2.4 min (both of those: bands at 320 k-points) on 16 vCPUs, summing to 24 min.", "BoltzTraP2, band interpolation and Boltzmann transport, 4 runs (14 atoms, 4 bands): from 2 s (63 irreducible k-points) to 8 s (1,203 irreducible k-points) on 4 vCPUs (AMD EPYC), summing to 15 s.", "BoltzTraP2, band interpolation and Boltzmann transport (14 atoms, 4 bands, 3,287 irreducible k-points): 17 s on 32 vCPUs (AMD EPYC).", "Together these used 6.7 vCPU-hours."]}}